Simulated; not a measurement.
{"film": "Ni", "face": "Ni(111)", "precursor": "NiCl2", "co_reactants": ["NH3", "H2"], "about": "A calculated cycle of thermal atomic layer deposition (ALD), in growth on one face of the film itself, so it says nothing of nucleation on another material. Its values are calculated, and use a measurement only where they say so. The precursor and the process may never have been tried, and volatility wasn't calculated. * marks an adsorbed species, (g) a gas and (s) a solid. Formulas show which atoms are joined, and no multiple bonds.", "caveat": "In rev-vdW-DF2's tests of this slab with Cl, CO and an adatom, a finer k-mesh than the energies' moved an energy of adsorption by up to 0.01 eV (0.8%), a wider cell (where the site was the same) by 0.007 eV (0.4%), and more held layers by 0.01 eV (0.6%), where the percentages are of those energies' mean size. r²SCAN+rVV10 makes the clean slab a stronger magnet than rev-vdW-DF2 does (0.81 μB an atom against 0.65), and can stand apart on it: counted from CH₄ and H₂, it puts a C atom 0.48 eV higher, against at most 0.13 on the pure metals without spin.", "series": ["Thermal ALD on Ni(111) with NH3 and then H2, in which the metal's precursor changes", "Thermal ALD on Ni(111) from NiCl2, in which the co-reactant changes", "Thermal ALD from NiCl2 and NH3 and then H2, in which the film or its face changes"], "conditions": "NiCl2 at 10 Pa for 2 s, then NH3 at 100 Pa for 10 s, then H2 at 100 Pa for 10 s, each followed by 5 s in vacuum. Single NiCl2 units are in equilibrium with larger molecules, which are taken to land as such units with no barrier.", "method": {"slab": "The slab was cut from the crystal at rev-vdW-DF2's lattice (a = 3.497 Å), and is 6.1 Å thick, with its lowest 50% of atoms held. It's a magnet in rev-vdW-DF2, with up to 0.7 μB on an atom, and the learned potentials that proposed its structures take no spin.", "dft": "Plane-wave PAW DFT in our DFT code. Each adsorbed fragment and each step was calculated alone on a slab about 11 to 14 Å wide. Learned potentials proposed poses and paths, and rev-vdW-DF2 gave the structures and the adsorbates' harmonic vibrations. r²SCAN+rVV10, optB88-vdW and RPBE are single points on those. optB88-vdW is close kin to rev-vdW-DF2, so their agreement shows little. RPBE has no dispersion, and can leave a molecule unbound on those structures, which acts as a false barrier to its landing, so its kinetics means little for bulky precursors.", "network": "The steps were listed by rule: the loss of each ligand, the scissions of small fragments, chosen transfers of H and of ligands, and the ways to volatile products. A step outside that list may be faster. A metal complex or silane that any of our cycles doses is taken only in the pose in which it lands, even where a step makes it on the face. Some have a form that is lower by 0.2 to about 2 eV, so such a step can be far too slow.", "rates": "Harmonic transition-state theory, on the adsorbates' own modes less a saddle's lowest, with those under 50 cm⁻¹ raised to that, and ideal gases with their full entropy. There's no tunnelling, and equivalent paths count once. Diffusion and a molecule's landing in its adsorbed state are assumed to have no barrier. An atom joins or leaves a solid, with no barrier, as a bare adatom. On a flat face a lone one usually lies well above the solid, so the last ligand may leave more easily at a real step or island. A metal atom can also do so with one of the face's O, as at a kink, and in a further run with one halogen. Either can give etching, which may or may not be real. Where DFT's layers of a compound film's own elements, or of Al or Zn, gather into islands, atoms also pass straight between those and the solids, which can speed etching as well as growth, though a step's values are a lone adatom's. Other atoms first have to leave theirs.", "simulation": "Our own mean-field rate equations, with 15 sites a nm² and nothing fitted to measurements, ran from the clean face for up to 100 cycles. Residues can go on building up for thousands, so even a growth that isn't marked as still changing may later fall, or stop. By-products never return, one with a metal, Si or B but no C or H leaves no faster than its vapour pressure in that functional allows (where it isn't also a reactant, and the calculated solids and 100 Pa of O2 can make it up; RPBE's is often many powers of ten above the others', and can give false etching), and the face keeps its structure. In a cycle, residues stay on top and block the face, and a solid that their chemical potentials favour is only noted. The precursor was also run by itself, on the steps that all its cycles on this face share, and once more with its metal's carbides, nitrides, oxides and phosphides free to grow and one atomic layer of the film within reach. Any carbon of its own can also become graphite, with no barrier, in a third such run, and in no other. In those three its own O, and its N except on a nitride, are crowded as its other fragments are. No other solid has a surface of its own, so the model can miss the growth of an oxide that ends a real window. The cycles ended sooner only where they repeated exactly, or were very slow to integrate. Any others are marked as still changing if their deposit varied by over 5% plus 0.005 atoms a nm² in the last 30, unless they swing. A swing's mean can depend on the time steps. Bare foreign adatoms that are under 1e-20 a site name no solid, unless the face also holds islands of them, or bare carbon chains.", "crowding": "A fragment's binding weakens as in DFT's layers of it, or of one with the same two or more atoms other than H, and steeply beyond the densest, which a small cell can make too sharp for a large ligand. Any other, and NH3, is raised by the layer's spreading pressure times its van der Waals footprint, and if it's volatile by at most its binding. Any attraction in DFT's layers is left out, unless single atoms gather into islands. A gas with a calculated vapour pressure counts as volatile above 1e-4 Pa, a sharp switch that can itself start or stop the growth. Only this cycle's own layers lend their curves, so another cycle on this face may crowd the same fragment differently. A molecule that may lie on top of the layer takes almost no room, so one that evaporates slowly can pile up past a layer. A metal complex's saddle is raised as its reactants are, and any other by the mean of its two sides. There are no hydrogen bonds between unlike species, so NH3 and H2O are hindered too much. In 5678 of our rev-vdW-DF2 calculations of a fragment or a saddle in a layer of another, made after this rule was chosen, the mean rise was 0.52 eV, and 0.80 eV by this rule, whose mean error was 0.50 eV (77% of the rises' mean size). 40% of those layers were of O, CO, Cl or F, and 75% on pure metals. A full layer can jam, since a step's products need their whole size in it, which can give a false lack of growth. Growth can be very sensitive to those sizes: making one residue 7% smaller cut one cycle's a hundredfold, and giving fragments that differ only in H their own sizes, in place of one, moved some onsets by over 200 K, in several functionals alike. The model also assumes that H crowds only H, that bare metal atoms crowd only each other, that a co-reactant's own O, N, halogen, Si, B, Al or Zn species crowd only each other (but for O beside a halide or oxide precursor), and that all the rest crowd each other. In DFT's layers those groups do crowd each other. The assumption stands in for a real layer's defects and for reactions on top of it, so the groups' amounts can add up to more than a real face holds. One further run has a single group."}, "checks_against_measurements": ["This model missed our pass mark against published processes (70% of each outcome right, and temperatures within 50 K, better than guessing their median and 75% in order). So did an earlier version, whose cases guided its changes. It ran at its own doses, on flat faces, and is fitted to no case, but wasn't built blind to any. Growth counted, self-limited or not, at any temperature that the paper tried, unless one foreign solid stayed favoured. The figures are rev-vdW-DF2's. Its new cases are too few for a pass. Of 6 processes that grew the metal, it grew it in 3, but all of those are just old cases with one more dose. In 6 that grew an oxide or a nitride, it grew no metal, but nothing else either. For 7 precursors, its temperatures of decomposition were a mean 219 K from the published ones (42% of the absolute temperature; +162 K with its sign), or 120 K (23%; +40 K) if their carbon can become graphite, against 85 K for guessing their median. Many of the published ones are only upper bounds, and one is disputed. On the old cases, which are no test of the changes, it grew the metal in 19 of the 24 that did (RPBE in 4, and rev-vdW-DF2 in 2 if every adsorbate crowds every other), and wrongly in 3 of the 11 that didn't. It was off by 78 K (16%; +58 K) in 18 lowest reported temperatures of growth, against 47 K for guessing, and by 267 K (50%; +255 K) in 8 of decomposition, or 126 K (24%; +37 K) with graphite, against 86 K. Temperatures outside 50 to 650 °C count as those ends, and without graphite 9 of the 15 precursors didn't decompose below 650 °C. Most of the processes that grew the metal burn the ligands of Ru, Rh or Ir, and none confirms the model's growth from a chloride, or of a silicide or an aluminide.", "The model also missed our pass mark on published processes for Co, Cu, Ni, Pt, W and four nitrides, with no silicide or aluminide among them. They were listed beforehand, but the model was then changed after runs on closely related cycles, and a few weren't calculated. In rev-vdW-DF2 it grew the metal in 13 of 15 that did (7 if every adsorbate crowds every other, and 4 in RPBE), though two of those were only a Cu precursor's own decomposition. The count stayed at 13 until more of nitrogen's steps were added, which made it 14, but that came after these results had been seen, so the gain is no test. It grew the metal in just 2 of 12 more that had been set aside as poorer tests. It grew a conducting nitride in 2 of 10 that did, and only from 450 °C. Of 28 that gave an oxide, another nitride or nothing, it wrongly grew the conductor in 11 (4 with that crowding), and nothing in 14. With O₂ or O₃ as the only co-reactant, all 12 processes of Co, Cu, Ni and W really gave oxides, but it gave the metal in 7. It was off by a mean 122 K (23% of the absolute temperature; +89 K with its sign) in 11 lowest reported temperatures of growth, most of all on the nitrides, against 79 K for guessing their median. In 11 temperatures of decomposition, many only bounds and none on Cu or Ni, it was off by 264 K (51%; +264 K), or 135 K (26%; +84 K) with graphite, against 66 K. Those figures count as 650 °C the 2 that didn't grow below that, and the 7 that didn't decompose (1 with graphite).", "Against the tabulated enthalpies of 26 whole reactions of 12 precursors (halides, carbonyls and RuO₄), for each molecule of precursor, the mean absolute error was 1.57 eV (47% of the mean size) in rev-vdW-DF2, 1.59 (47%) in r²SCAN+rVV10, 1.94 (57%) in optB88-vdW and 1.76 (52%) in RPBE. Every one was too far uphill in every method, so the methods' spread doesn't show this error. VASP repeated three of them in all but RPBE, and was a further 0.05 to 0.36 eV uphill (2% to 13% of the error). In rev-vdW-DF2, 93 differences between them of over 0.3 eV (5.1 on average) were 15% off, and 95% had the right sign. So rev-vdW-DF2 missed our pass mark (0.5 eV and 15%). For 3 that burn two precursors' ligands, the mean absolute error was 5.53 eV (8.9% of the mean size) in rev-vdW-DF2, 4.46 (7.1%) in r²SCAN+rVV10, 5.67 (9.1%) in optB88-vdW and 4.88 (7.8%) in RPBE. So rev-vdW-DF2 missed our pass mark (the same).", "Against 15 barriers of small molecules on Ru, Rh, Ir and NiAl, derived from measurements (three are those of functionals that match molecular beams, one of them RPBE), the mean absolute error was 0.41 eV (46% of the mean size) in rev-vdW-DF2, 0.50 (55%) in r²SCAN+rVV10, 0.35 (39%) in optB88-vdW and 0.16 (18%) in RPBE. On average rev-vdW-DF2 put the 7 from the gas 0.56 eV (77%) too low, the 5 splittings on the surface 0.29 eV (31%) too low and the 3 recombinations 0.28 eV (22%) too high. In rev-vdW-DF2, 29 differences between them of over 0.2 eV (0.87 on average) were 58% off, and 86% had the right sign. So rev-vdW-DF2 missed our pass mark (0.2 eV and 25%, with differences under 50% off and 85% right in sign). RPBE met it. Trends between faces are barely tested. No measured case had a halogen, a precursor or a large ligand, or was on Mo or a silicide.", "Against 9 binding energies of H, O and small molecules on Ru, Rh and Ir, derived from measurements, the mean absolute error was 0.33 eV (29% of the mean size) in rev-vdW-DF2, 0.49 (43%) in r²SCAN+rVV10, 0.33 (29%) in optB88-vdW and 0.29 (25%) in RPBE. In rev-vdW-DF2, all of them were too strong. RPBE's error is mostly that of NH₃ and two alkanes, which it binds too weakly or not at all. In rev-vdW-DF2, 7 differences between them of over 0.2 eV (0.61 on average) were 25% off, and 100% had the right sign. So rev-vdW-DF2 missed our pass mark (0.2 eV and 25%, with differences under 50% off and 85% right in sign). Trends between faces are barely tested. No measured case had a halogen, a precursor or a large ligand, or was on Mo or a compound."], "this_network": {"fragments": 18, "steps": {"with a saddle": 22, "with an estimated top": 2, "dropped, since a fragment of theirs falls apart by itself": 2, "left out for want of a value": 1}, "layers": 6, "left_out": ["NH3* + Cl* → NH2* + HCl*"]}, "how_steps_are_given": "Each functional's list is the reaction energy and the barrier (electronic, in eV), and log10 of the rate constant per second at 200, 300 and 400 °C. All are for the bare face, and count from reactants that lie apart, so crowding changes them. A rate is the constant times each reactant's coverage, and a landing's is for one site at its dose's pressure. The bonds and the prefactor are rev-vdW-DF2's, and the prefactor goes with the electronic barrier at 300 °C. The lists of fastest steps rank only scissions, chosen transfers and desorption, and not additions or most other reverse steps, which may be faster.", "cycle": {"simulation": "rev-vdW-DF2's at 275 °C", "outcome": "self-limited growth", "its last cycle's balance for each Ni atom, to two figures, without traces but with side reactions, which an endless supply of gas can make huge": "0.091 [NiCl2]2(g) + 0.82 NiCl2(g) + 6.1 NH3(g) → Ni(s) + 8.2 H2(g) + 3.1 N2(g) + 2 HCl(g)", "route": "One closed route along that cycle's net flows, for one unit of Ni. Others run beside it, so its net reaction needn't be the balance. On balance this route takes up no NH3.", "net": {"reaction": "NiCl2(g) + H2(g) → Ni(s) + 2 HCl(g)", "electronic energy, and free energy at 200, 300 and 400 °C with each gas at 1 bar, in eV": {"rev-vdW-DF2": [-1.43, -1.29, -1.26, -1.24], "r²SCAN+rVV10": [-1.07, -0.93, -0.91, -0.89], "optB88-vdW": [-1.27, -1.13, -1.11, -1.08], "RPBE": [-0.96, -0.82, -0.8, -0.77]}, "agreement": "The functionals agree on the sign at 300 °C, where they differ by up to 0.46 eV, or 45% of its mean size.", "by_other_methods": {"about": "Enthalpy at 298 K, partly from measurement. The gases and the solid's free atoms are in each method, in Gaussians, with rev-vdW-DF2's vibrations. The atoms condense by their elements' measured enthalpies of sublimation (CRC Handbook, 2000), and a compound forms from its elements in rev-vdW-DF2. It has no spin–orbit coupling, whose lowering of a heavy atom would put deposition further downhill. No rate or simulation uses it. Against the tabulated enthalpies of 12 reductions of gaseous halides and oxides by H₂, the mean absolute error was 0.46 eV (20% of the mean size) in ωB97M-V, 0.55 (23%) in ωB97M(2) and 0.35 (15%) in CCSD(T). So ωB97M-V missed our pass mark (0.5 eV and 15%). On the 26 reactions by which the slabs' methods were checked, the mean absolute error was 0.72 eV (21% of the mean size) in ωB97M-V, 0.85 (25%) in ωB97M(2) and 0.32 (9.4%) in CCSD(T). On the 3 that burn ligands, the mean absolute error was 1.68 eV (2.7% of the mean size) in ωB97M-V, 1.68 (2.7%) in ωB97M(2) and 0.32 (2.1%) in CCSD(T) (on the 1 that gave a value). No scored case had Rh or Ir. The double hybrid ωB97M(2) can break down on Ni and Co complexes: it gives 4.0 eV for Ni(CO)4 → Ni + 4 CO, over twice CCSD(T)'s 1.9. No scored case had Co.", "enthalpy_at_25_°C_eV": {"CCSD(T)": -1.19, "ωB97M-V": -1.25, "ωB97M(2)": -1.04}}}, "doses": [{"dose": "NiCl2", "sum": "NiCl2(g) → Ni(s) + 2 Cl*", "steps": [{"step": "NiCl2(g) → NiCl2*", "rev-vdW-DF2": [-3.18, 0.0], "r²SCAN+rVV10": [0.0], "optB88-vdW": [-3.14, 0.0, 3.5], "RPBE": [-1.83, 0.0, 3.9]}, {"step": "NiCl2* → NiCl* + Cl*", "rev-vdW-DF2": [0.14, 0.32, 9.3, 9.8, 10.3], "r²SCAN+rVV10": [0.07, 0.27, 9.8, 10.3, 10.6], "optB88-vdW": [0.14, 0.32, 9.3, 9.9, 10.3], "RPBE": [0.12, 0.31, 9.4, 10.0, 10.4], "bonds_at_the_saddle": "Ni–Cl 2.81 Å", "log10_prefactor": 12.7}, {"step": "NiCl* → Ni* + Cl*", "rev-vdW-DF2": [0.01, 0.23, 9.9, 10.4, 10.7], "r²SCAN+rVV10": [-0.02, 0.14, 10.9, 11.2, 11.4], "optB88-vdW": [0.05, 0.28, 9.5, 10.0, 10.4], "RPBE": [0.12, 0.37, 8.5, 9.1, 9.6], "bonds_at_the_saddle": "Ni–Cl 2.77 Å", "log10_prefactor": 12.4}, {"step": "Ni* → Ni(s)", "reaction_energy_eV": {"rev-vdW-DF2": -1.17, "r²SCAN+rVV10": -1.26, "optB88-vdW": -1.11, "RPBE": -1.05}}]}, {"dose": "H2", "sum": "H2(g) + 2 Cl* → 2 HCl(g)", "steps": [{"step": "H2(g) → H2*", "rev-vdW-DF2": [-0.26, 0.0, 5.8, 5.7, 5.7], "r²SCAN+rVV10": [-0.35, 0.0, 5.8, 5.7, 5.7], "optB88-vdW": [-0.2, 0.0, 5.8, 5.7, 5.7], "RPBE": [0.0, 0.0, 4.2, 4.4, 4.5]}, {"step": "H2* → 2 H*, with no saddle by assumption", "note": "Many starts of H2* fell apart as they relaxed on the learned potential PET-MAD, so the simulation lets it split and rejoin with no saddle, beside any path that has one. DFT didn't test that.", "reaction_energy_eV": {"rev-vdW-DF2": -0.82, "r²SCAN+rVV10": -0.85, "optB88-vdW": -0.79, "RPBE": -0.76}}, {"step": "Cl* + H* → HCl*", "times": "2", "note": "Its top isn't a converged saddle, but is held where a learned potential's was.", "rev-vdW-DF2": [1.69, 1.76, -0.1], "r²SCAN+rVV10": [1.96, 2.07, -6.8, -2.8, 0.0], "optB88-vdW": [1.63, 1.68, -2.6, 0.6, 2.9], "RPBE": [1.41, 1.41, 0.2, 3.0, 5.0], "log10_prefactor": 15.4}, {"step": "HCl* → HCl(g)", "times": "2", "rev-vdW-DF2": [0.23, 0.23, 11.3, 11.6, 11.8], "r²SCAN+rVV10": [0.32, 0.32, 10.4, 10.8, 11.1], "optB88-vdW": [0.26, 0.26, 11.0, 11.4, 11.6], "RPBE": [-0.19, 0.0, 13.0, 13.1, 13.1], "log10_prefactor": 13.7}]}]}, "competing_reactions": {"fastest_steps_of_each_reactant_and_ligand": {"NiCl2*": [{"step": "NiCl2* → NiCl* + Cl*", "values": "as above"}, {"step": "NiCl2* + H* → NiCl* + HCl*", "note": "Its top is the highest of several saddles.", "rev-vdW-DF2": [1.83, 1.87, -5.4, -1.8, 0.7], "r²SCAN+rVV10": [2.04, 2.1, -7.9, -3.9, -1.1], "optB88-vdW": [1.77, 1.78, -4.5, -1.0, 1.4], "RPBE": [1.53, 1.53, -1.3, 1.8, 3.9], "bonds_at_the_saddle": "Ni–Cl 3.53 Å, Cl–H 1.30 Å", "log10_prefactor": 14.6}, {"step": "NiCl2* → NiCl2(g)", "rev-vdW-DF2": [3.18, 3.18, -16.5, -10.7, -6.7], "r²SCAN+rVV10": [-17.1, -11.3, -7.2], "optB88-vdW": [3.14, 3.14, -16.1, -10.4, -6.4], "RPBE": [1.83, 1.83, -2.2, 1.1, 3.3], "log10_prefactor": 17.2}], "NH3*": [{"step": "NH3* → NH3(g)", "rev-vdW-DF2": [0.98, 0.98, 5.8, 7.3, 8.4], "r²SCAN+rVV10": [1.05, 1.05, 5.0, 6.7, 7.9], "optB88-vdW": [0.99, 0.99, 5.7, 7.3, 8.4], "RPBE": [0.47, 0.47, 11.1, 11.8, 12.2], "log10_prefactor": 15.9}, {"step": "NH3* + N* → NH2* + NH*", "rev-vdW-DF2": [-0.27, 0.93, 3.7, 5.1, 6.2], "r²SCAN+rVV10": [-0.42, 0.9, 4.0, 5.3, 6.3], "optB88-vdW": [-0.25, 0.94, 3.6, 5.1, 6.1], "RPBE": [-0.13, 0.98, 3.1, 4.7, 5.7], "bonds_at_the_saddle": "N–H 1.16 Å, N–H 1.55 Å", "log10_prefactor": 13.3}, {"step": "NH3* + NH* → 2 NH2*", "rev-vdW-DF2": [0.4, 1.18, 1.1, 3.0, 4.4], "r²SCAN+rVV10": [0.25, 1.05, 2.5, 4.2, 5.4], "optB88-vdW": [0.39, 1.19, 1.1, 3.0, 4.4], "RPBE": [0.45, 1.22, 0.8, 2.7, 4.1], "bonds_at_the_saddle": "N–H 1.16 Å, H–N 1.51 Å", "log10_prefactor": 13.4}, {"step": "NH3* → NH2* + H*", "rev-vdW-DF2": [0.02, 1.26, 0.5, 2.5, 4.0], "r²SCAN+rVV10": [-0.06, 1.28, 0.3, 2.4, 3.9], "optB88-vdW": [0.07, 1.32, -0.2, 2.0, 3.5], "RPBE": [0.22, 1.45, -1.5, 0.9, 2.6], "bonds_at_the_saddle": "N–H 1.50 Å", "log10_prefactor": 13.6}], "H2*": [{"step": "H2* → 2 H*", "rev-vdW-DF2": [-0.82, 0.07, 13.0, 13.1, 13.1], "r²SCAN+rVV10": [-0.85, 0.07, 13.0, 13.1, 13.1], "optB88-vdW": [-0.79, 0.1, 12.8, 12.9, 12.9], "RPBE": [-0.76, 0.09, 12.9, 13.0, 13.0], "bonds_at_the_saddle": "H–H 1.13 Å", "log10_prefactor": 13.7}, {"step": "H2* → H2(g)", "rev-vdW-DF2": [0.26, 0.26, 11.8, 12.2, 12.4], "r²SCAN+rVV10": [0.35, 0.35, 10.9, 11.4, 11.7], "optB88-vdW": [0.2, 0.2, 12.5, 12.7, 12.9], "RPBE": [0.0, 0.0, 13.0, 13.1, 13.1], "log10_prefactor": 14.4}]}, "the_precursor_alone": {"about": "One dose and purge of the precursor on the clean face at 400 °C, in rev-vdW-DF2's simulation.", "gases_given_off_less_taken_up_per_nm2": {"NiCl2(g)": -6.2, "[NiCl2]2(g)": -0.019}, "left_on_each_nm2": {"Cl*": 7.7}, "doubt": "For its gases to leave at 400 °C, the model's crowding has to weaken their binding: Cl2's by at least 2.2 eV. On a real face they may stay, or react in another way.", "one_of_its_routes": "NiCl2(g) → Ni(s) + 2 Cl*", "steps": [{"step": "NiCl2(g) → NiCl2*", "values": "as above"}, {"step": "NiCl2* → NiCl* + Cl*", "values": "as above"}, {"step": "NiCl* → Ni* + Cl*", "values": "as above"}, {"step": "Ni* → Ni(s)", "values": "as above"}]}, "by_thermodynamics": {"about": "Each reactant's most favourable overall reaction by itself or with the film, whatever its rate, among the calculated solids and this network's gases, by rev-vdW-DF2's free energy at 300 °C.", "NiCl2": {"reaction": "NiCl2(g) → NiCl2(s)", "electronic energy, and free energy at 200, 300 and 400 °C with each gas at 1 bar, in eV": {"rev-vdW-DF2": [-2.03, -1.04, -0.84, -0.64], "r²SCAN+rVV10": [-2.61, -1.61, -1.41, -1.22], "optB88-vdW": [-2.18, -1.18, -0.99, -0.79], "RPBE": [-0.91, 0.09, 0.29, 0.48]}, "agreement": "The functionals disagree on the sign at 300 °C, where they differ by up to 1.70 eV, or 193% of its mean size."}, "NH3": {"reaction": "NH3(g) → 3/2 H2(g) + 1/2 N2(g)", "electronic energy, and free energy at 200, 300 and 400 °C with each gas at 1 bar, in eV": {"rev-vdW-DF2": [0.84, -0.01, -0.12, -0.24], "r²SCAN+rVV10": [0.99, 0.14, 0.03, -0.09], "optB88-vdW": [0.77, -0.08, -0.19, -0.31], "RPBE": [0.8, -0.05, -0.16, -0.28]}, "agreement": "The functionals disagree on the sign at 300 °C, where they differ by up to 0.22 eV, or 176% of its mean size."}, "H2": "none"}, "decomposition_in_the_gas": {"method": "Single points in Gaussian bases in our DFT code, on PBE0-D3(BJ) structures, for the single steps that a search with the learned potential OrbMol-v2 found likeliest. Saddles have transition-state theory's rates, and bonds that break without one a ceiling, from rejoining at every collision. The rates are for 10 Pa of the vapour in 100 Pa of N2, and are forward ones alone, so less is lost where the products rejoin. Surfaces, chains and routes of several steps aren't counted, and can be far faster. Against 5 measured rates of silanes' and aluminium alkyls' eliminations at high pressure, the rates were off by a mean factor of 18.1 in ωB97M-V, 19.8 in PBE0-D3(BJ) and 86.0 in r²SCAN-D4. As free-energy barriers, in ωB97M-V, 8 differences between them of over 0.2 eV (0.68 on average) were 29% off, and 100% had the right sign. So ωB97M-V missed our pass mark (tenfold, with differences under 50% off and 85% right in sign). No transition metal's rate was checked, nor the slowing at low pressure. These rates aren't in the simulation.", "NiCl2": {"fastest_at_400_°C": "NiCl2 → NiCl + Cl", "doubts": ["These are the rates of the route through single NiCl2 alone, and neither the vapour's rate nor a ceiling on it: at 300 °C it's mostly oligomers, which may decompose far faster by themselves."], "log10 of the calculated channels' forward rate per second at 200, 300 and 400 °C": {"ωB97M-V": [-29.8, -21.9, -16.8], "PBE0-D3(BJ)": [-31.4, -23.2, -17.9], "r²SCAN-D4": [-35.1, -26.2, -20.6], "ωB97M(2)": [-28.6, -20.9, -16.0], "CCSD(T)": [-32.5, -24.1, -18.7]}, "notes_on_the_results": {"doubts": ["The splitting of Ni2Cl4 isn't counted as decomposition. In ωB97M-V, under 0.1% of the formula units in 10 Pa are single NiCl2 at 100 °C, and 96.7% at 400 °C. The total lacks their reactions with each other, and the oligomers' own channels."]}}, "NH3": {"fastest_at_400_°C": "NH3 → NH2 + H", "log10 of a ceiling on the calculated channels' forward rate per second at 200, 300 and 400 °C": {"ωB97M-V": [-38.2, -29.6, -23.6], "PBE0-D3(BJ)": [-36.8, -28.6, -22.7], "r²SCAN-D4": [-36.3, -28.1, -22.3], "ωB97M(2)": [-38.4, -29.8, -23.8], "CCSD(T)": [-37.9, -29.4, -23.5]}}, "H2": {"fastest_at_400_°C": "H2 → 2 H", "log10 of a ceiling on the calculated channels' forward rate per second at 200, 300 and 400 °C": {"ωB97M-V": [-39.8, -31.6, -25.8], "PBE0-D3(BJ)": [-38.0, -30.1, -24.5], "r²SCAN-D4": [-39.4, -31.3, -25.6], "ωB97M(2)": [-39.8, -31.6, -25.8], "CCSD(T)": [-40.2, -31.9, -26.1]}}}}, "simulated_growth": {"about": "Simulated every 25 °C. Growth is the metal's atoms a nm² in the last cycle, and counts from 0.15. It's unlimited, as in chemical vapour deposition, if it's over 30 or if a dose of the precursor by itself still deposits over a quarter as much after 200 to 1,900 s of it, on the shared steps, which lack any traps or routes that this cycle's add. That deposit may then still be changing, by tenfold or more. What one reactant deposits otherwise is named at about that share, and etching is a net loss of the metal. Such rates assume an endless supply of gas. Self-limited growth needn't be saturated, since the cycle may clear the residues that stop a reactant by itself. A window is where growth is self-limited, the metal's share of the deposit is within 9 at.% of the film's, the precursor doesn't go on depositing with its residues, and no foreign solid is named. One is named only if it's favoured at the end of every dose (in unlimited growth, of the precursor's), among the elements and the incomplete set of compounds, nearly all binary, that were calculated. The face also has to hold over one atom a nm² of each of its foreign elements, even if only in whole ligands, so a solid may be favoured within a window too. Of several, the one that gains most for each of its atoms is named, though another may be more stable. All four functionals put every checked deposition from a halide, a carbonyl or RuO4 too far uphill, by about half of its enthalpy's mean size, so a lack of growth, or etching, may be false even where they agree.", "doubt": "Its outcome depends on steps whose tops weren't found. For this halide the functionals may err downhill. rev-vdW-DF2's enthalpy of NiCl2(g) → Ni(s) + Cl2(g) at 25 °C is 0.29 eV, 63% under CCSD(T)'s 0.78 (which uses the metal's measured sublimation), and optB88-vdW's is near it. So their growth, above all by the precursor alone, may be false or begin too cold. In rev-vdW-DF2 NiCl2's dose is over 10,000 times its vapour pressure at 50 to 275 °C, so it would probably just condense there. The model doesn't let it, so any growth there may be false.", "rev-vdW-DF2": {"°C": [100, 150, 200, 250, 300, 350, 400], "Ni in a cycle": [0.02, 0.44, 1.4, 2.0, 3.5, 4.5, 6.2], "Ni from the precursor alone": [0.02, 0, 0, 0, 0.053, 0.41], "at_125_°C_where_the_cycles_give_no_growth": {"left_on_each_nm2": {"Cl*": 8.0, "NH*": 4.0, "N*": 0.73, "H*": 0.12}, "most_limiting_step": "Cl* + H* → HCl*, in the dose and purge of H2. Its barrier on the bare face is 1.76 eV. Made ten times faster both ways, it raises the growth a few cycles later from 0.12 to 0.47, the most of 9 tried that pile up no residue. Over the last 20 of 200 more cycles the mean growth is 0.47 with that haste, and 0.12 without."}}, "r²SCAN+rVV10": {"outcomes": {"50 to 175 °C": "no growth of Ni, with solid NiCl2 favoured", "200 to 650 °C": "self-limited growth"}, "°C": [100, 150, 200, 250, 300, 350, 400], "Ni in a cycle": [0, 0.023, 0.27, 0.84, 2.1, 2.1, 2.4], "Ni from the precursor alone": [0.013, 0, 0, 0, 0, 0, 0], "at_175_°C_where_the_cycles_give_no_growth": {"left_on_each_nm2": {"Cl*": 8.4, "NH*": 0.74, "N*": 0.17}, "most_limiting_step": "Cl* + H* → HCl*, in the dose and purge of H2. Its barrier on the bare face is 2.07 eV. Made ten times faster both ways, it raises the growth a few cycles later from 0.14 to 0.22, the most of 11 tried that pile up no residue. Over the last 20 of 200 more cycles the mean growth is 0.22 with that haste, and 0.14 without."}}, "optB88-vdW": {"outcomes": {"50 to 100 °C": "no growth of Ni", "125 to 400 °C": "self-limited growth", "425 to 650 °C": "unlimited growth"}, "°C": [100, 150, 200, 250, 300, 350, 400], "Ni in a cycle": [0.024, 0.54, 1.7, 2.0, 3.3, 4.3, 4.9], "Ni from the precursor alone": [0.017, 0, 0, 0, 0.028, 0.22, 1.1], "at_100_°C_where_the_cycles_give_no_growth": {"left_on_each_nm2": {"Cl*": 8.2, "NH*": 0.82}, "most_limiting_step": "Cl* + H* → HCl*, in the dose and purge of H2. Its barrier on the bare face is 1.68 eV. Made ten times faster both ways, it raises the growth a few cycles later from 0.024 to 0.14, the most of 11 tried that pile up no residue. Over the last 20 of 200 more cycles the mean growth is 0.14 with that haste, and 0.024 without."}}, "RPBE": {"outcomes": {"50 to 475 °C": "self-limited growth", "500 to 625 °C": "no growth of Ni", "650 °C": "unlimited growth"}, "°C": [100, 150, 200, 250, 300, 350, 400], "Ni in a cycle": [0.69, 1.1, 1.6, 2.4, 2.4, 2.2, 1.4], "Ni from the precursor alone": [0, 0, 0, 0, 0, 0, 0]}, "rev-vdW-DF2, if every adsorbate crowds every other": {"50 to 125 °C": "no growth of Ni", "150 to 375 °C": "self-limited growth", "400 to 650 °C": "unlimited growth"}, "rev-vdW-DF2, if a metal atom can join or leave the film with one halogen, as at a kink": {"50 to 125 °C": "no growth of Ni", "150 to 325 °C": "self-limited growth", "350 to 650 °C": "unlimited growth"}}, "one_simulated_cycle": {"about": "Cycle 3 of rev-vdW-DF2's simulation at 275 °C, on each nm². Only the largest amounts are given.", "doses": [{"dose": "NiCl2", "gases_given_off_less_taken_up": {"NiCl2(g)": -2.2, "[NiCl2]2(g)": -0.24, "Cl2(g)": 0.016}, "left_after_its_purge": {"Cl*": 8.3, "N*": 2.6}}, {"dose": "NH3", "gases_given_off_less_taken_up": {"H2(g)": 30, "NH3(g)": -20, "N2(g)": 8.1, "HCl(g)": 1.3}, "left_after_its_purge": {"Cl*": 7.0, "N*": 6.8}}, {"dose": "H2", "gases_given_off_less_taken_up": {"H2(g)": -8.4, "NH3(g)": 4.3, "HCl(g)": 4.0}, "left_after_its_purge": {"Cl*": 3.0, "N*": 2.6}}]}, "simulated_window_up_to_400_°C": {"rev-vdW-DF2": "150 to 375 °C", "r²SCAN+rVV10": "200 to 400 °C", "optB88-vdW": "125 to 400 °C", "RPBE": "50 to 400 °C", "agreement": "All have one, and share 200 to 375 °C.", "rev-vdW-DF2, if every adsorbate crowds every other": "150 to 375 °C", "rev-vdW-DF2, if the steps whose tops weren't found have no barrier": "125 to 375 °C", "rev-vdW-DF2, if a metal atom can join or leave the film with one halogen, as at a kink": "150 to 325 °C", "caveat": "Within rev-vdW-DF2's window, a long dose of the precursor by itself favours solid NiCl2. So it would condense at this pressure.", "solids_within_a_cycle": "At 275 °C rev-vdW-DF2 favours solid NiCl2 after NiCl2, by 0.06 eV an atom; and Ni3N (which is unstable to its elements at 300 °C, and so stands for an impure film) after NH3, by 0.07 eV an atom. The model keeps such atoms on top, for another dose to remove, so a real film may be less pure, or that solid."}}